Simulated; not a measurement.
{"formula": "ScHfCu", "space_group": "P4/nmm", "property": "a calculation that gave no result", "of": {"calculation": "magnetocrystalline anisotropy", "settings": {"functional": "r2SCAN", "self-consistent": false}}, "method": {"name": "magnetocrystalline anisotropy, for the crystal as relaxed in r²SCAN", "program": "dft"}, "notes": ["The remaining notes are on the crystal's structure and ground state.", "r²SCAN can give a metal moments that are too large, or that the real one lacks, and can choose the wrong order."], "caution": "The crystal's structure or ground state is in some doubt; see the notes after the results.", "structure": {"origin_choice": 2, "cell": {"a": 3.187, "c": 11.257}, "sites": [["Sc", "2c", 0.25, 0.25, 0.105], ["Hf", "2c", 0.25, 0.25, 0.4066], ["Cu", "2c", 0.25, 0.25, 0.7443]], "relaxed_in": "r²SCAN", "starting_structure": "a calculated one from the Open Quantum Materials Database"}, "ground_state": {"method": "r²SCAN", "program": "dft", "energy_above_hull_meV_per_atom": 52, "magnetic_order": "ferromagnetic", "kind_of_order_is_decided_in_this_method": false}, "notes_on_the_results": {"notes": ["The anisotropy is not settled, since the spins' response to spin–orbit coupling could not be solved.", "The remaining notes are on the crystal's structure and ground state.", "The magnetic order is undecided, since the lowest states are too close to rank with confidence."]}, "run_times": {"this_calculation": ["r²SCAN single point with force-theorem magnetic anisotropy, stopped by an error (6 atoms, 432 k-points, spin-polarised): 24 s on 16 vCPUs (AMD EPYC)."]}}